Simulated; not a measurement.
{"formula": "BaMg3Al", "space_group": "P2_1/m", "property": "electric field gradients and quadrupole couplings", "method": {"name": "r²SCAN", "program": "dft", "known_error": "In our tests on 74 crystals, 83 quadrupole couplings of various elements lay typically 10% from the measured ones, and within 25% four times in five, though small ones can be far off."}, "notes": ["The gradients are for atoms at rest. Vzz is the tensor's principal value of largest size. A coupling is the size of eQVzz/h, for the isotope's tabulated quadrupole moment Q (Stone, IAEA, INDC(NDS)-0833, 2021). A site's number counts its element's sites in the structure's order."], "caution": "Some of these results are doubtful; see the notes after them.", "values": {"sites": {"Ba": {"Vzz_1e21_V_per_m2": 7.63, "asymmetry": 0.31, "isotope": "137Ba", "quadrupole_coupling_size_MHz": 43.5, "highest_NQR_line_MHz": 22.1}, "Mg1": {"Vzz_1e21_V_per_m2": -1.38, "asymmetry": 0.17, "isotope": "25Mg", "quadrupole_coupling_size_MHz": 6.66, "highest_NQR_line_MHz": 1.99}, "Mg2": {"Vzz_1e21_V_per_m2": 0.71, "asymmetry": 0.86, "isotope": "25Mg", "quadrupole_coupling_size_MHz": 3.42, "highest_NQR_line_MHz": 0.924}, "Mg3": {"Vzz_1e21_V_per_m2": 0.39, "asymmetry": 0.83, "isotope": "25Mg", "quadrupole_coupling_size_MHz": 1.86, "highest_NQR_line_MHz": 0.504}, "Al": {"Vzz_1e21_V_per_m2": 0.86, "asymmetry": 0.8, "Vzz_axis": "along c", "isotope": "27Al", "quadrupole_coupling_size_MHz": 3.06, "highest_NQR_line_MHz": 0.836}}}, "structure": {"cell": {"a": 7.955, "b": 4.759, "c": 8.029, "beta": 108.79}, "sites": [["Ba", "2e", 0.1957, 0.25, 0.1689], ["Mg", "2e", 0.0912, 0.25, 0.6322], ["Mg", "2e", 0.652, 0.25, 0.1111], ["Mg", "2e", 0.6637, 0.25, 0.4807], ["Al", "2e", 0.467, 0.25, 0.734]], "relaxed_in": "r²SCAN", "starting_structure": "a calculated one from the Alexandria database"}, "ground_state": {"method": "r²SCAN", "program": "dft", "energy_above_hull_meV_per_atom": 58, "magnetic_order": "none"}, "notes_on_the_results": {"notes": ["By Löwdin's projections, Al's p orbital along the axis of Vzz holds 1.13 electrons, and the two across it 1.16 each on average. These counts move charge from anions to cations, so they compare only between sites with like neighbours, and to about 0.03 electron. In our tests an imbalance of under 0.2 electron followed the gradient poorly.", "At Ba, Mg1, Mg2 and Mg3, a coarser mesh of k-points may change the gradient by up to a quarter, or by 0.04 × 10²¹ V/m² where it is small.", "Where the asymmetry is near 1, Vzz's sign and axis say little."]}, "run_times": {"this_property": ["r²SCAN single point with electric field gradients, 2 runs (10 atoms): 16 s (686 k-points) and 24 s (1,400 k-points) on 16 vCPUs (AMD EPYC).", "r²SCAN single point (10 atoms, 320 k-points): 12 s on 16 vCPUs (AMD EPYC).", "Together these used 14 vCPU-minutes."]}}